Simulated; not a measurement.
{"formula": "CaSbS2I", "space_group": "C2/m", "property": "spin–orbit splittings at the band edges", "method": {"name": "r²SCAN with spin–orbit coupling", "program": "dft", "known_error": "In our tests on 11 semiconductors with no atom heavier than tellurium, r²SCAN's split-off energies were typically 5% under the measured ones (in Carrier and Wei, arXiv:cond-mat/0403409), while its gaps are usually too narrow, and its spin splittings have had only one test against measurement (Sakano et al., arXiv:1205.3005)."}, "notes": ["The bands, and so the gap, were made self-consistent with spin–orbit coupling, with no atom moved.", "The crystal has an inversion, which with time reversal keeps every level twofold, so no band's spins are split.", "Coordinates of k are in the reciprocal axes of the conventional cell.", "The remaining notes are on the crystal's structure and ground state.", "The gap in r²SCAN+rVV10 is typically 20 to 30% too narrow, by our tests.", "With spin–orbit coupling a gap in r²SCAN+rVV10 is usually too narrow, so it needn't be nearer the real one than the gap without."], "values": {"r²SCAN_gap_without_the_coupling_eV": 1.46, "r²SCAN_gap_with_the_coupling_eV": 1.2, "valence_top_at": "zone-boundary point k = (0, 0, 0.5)", "conduction_bottom_at": "near k = (0.54, 0, 0.04)", "valence_spin_splitting_meV": 0, "valence_spin_splitting_coefficient_α_eV_Å": 0, "conduction_spin_splitting_meV": 0, "conduction_spin_splitting_coefficient_α_eV_Å": 0}, "structure": {"cell": {"a": 13.618, "b": 4.057, "c": 10.27, "beta": 94.11}, "sites": [["Ca", "2a", 0, 0, 0], ["Ca", "2c", 0, 0, 0.5], ["Sb", "4i", 0.293, 0, 0.1758], ["S", "4i", 0.0901, 0, 0.7614], ["S", "4i", 0.3526, 0, 0.9546], ["I", "4i", 0.359, 0, 0.5991]], "relaxed_in": "r²SCAN+rVV10", "starting_structure": "a calculated one, made by putting other elements into a structure from the Materials Project or the Crystallography Open Database and relaxing it with the learned potential PET-OMat"}, "ground_state": {"method": "r²SCAN+rVV10", "program": "dft", "energy_above_hull_meV_per_atom": 25, "magnetic_order": "none"}, "notes_on_the_results": {"notes": ["Without the coupling, neither edge is a threefold level that lies clear of the other bands, so no split-off energy is given."]}, "run_times": {"this_property": ["r²SCAN single point, 2 runs (10 atoms): 10 s (40 k-points) and 18 s (144 k-points) on 4 vCPUs (Intel Xeon).", "r²SCAN single point with band energies (10 atoms, 40 k-points, bands at 79 k-points): 5 s on 16 vCPUs (AMD EPYC).", "r²SCAN single point with band energies, 2 runs (10 atoms, 40 k-points): 10 s (bands at 10 k-points) and 15 s (bands at 27 k-points) on 4 vCPUs (Intel Xeon).", "r²SCAN+SOC single point with band energies (10 atoms, 40 k-points, with a search for the band edges over many further k-points): 17 s on 16 vCPUs (AMD EPYC).", "Together these used 9.4 vCPU-minutes."]}}